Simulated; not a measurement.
{"material": "amorphous Y₀.₈Si₀.₂O₁.₆ on monolayer MoSe₂", "family": "amorphous insulators on monolayer channels", "design": {"channel": "MoSe2", "host": "Y", "guest": "Si", "share": 0.2, "nitrogen": 0}, "what": "one periodic stack of amorphous Y₀.₈Si₀.₂O₁.₆ and monolayer MoSe₂, with two interfaces", "formula": "Mo12Y36H8O76Se24Si9", "method": "A stack is periodic, with one perfect trigonal prismatic sheet of 12 formula units between the two faces of a film of the insulator. The film was melted and quenched alone by the learned potential PET-MAD, with every mass set to 25 u, and four hydrogens on each face, which extra anions balance (two H₂O in an oxide). Restraints kept it within 21 Å, the anions apart, and each hydrogen on an anion near its face. That potential, with D3's dispersion, laid the sheet on the film and set the stack's height. Then r²SCAN+rVV10 relaxed its atoms for up to about eight steps at Γ, and r²SCAN at one other k-point lined up the sheet and the film's middle by the potentials at their atoms. The insulator's edges are medians over 6 cells of the glass alone, which PET-MAD quenched and r²SCAN relaxed. They are from PBE0 with 1/ε∞ of exact exchange, in one snapshot of PET-MAD's zero-point and 300 K vibrations. The sheet is cut from the 2H crystal, as r²SCAN+rVV10 relaxes that. Its edges are the free sheet's in HSE06, each moved as spin–orbit coupling moves r²SCAN's. The code is our DFT code, but for the crystal, the spin–orbit shifts and the glass's ε∞, which are VASP's.", "check_against_measurements": {"summary": "This method failed its check, against 20 barriers for holes by photoemission on MoS₂ and WS₂ of one or more layers. A change of insulator was 1.31 eV off (root mean square), where 0.5 was allowed and predicting no change gives 1.28. The values were 1.0 eV off, and the worst, one each of TiO₂ and ZnO, 2.5 eV. Three changes of channel on silica were 0.95 eV off, against 0.57. Six conduction edges by internal photoemission were from 0.4 eV too low to 1.4 eV too high. These figures are from before hydrogen was tethered to the anions in the melt. The channel's gap, which the barrier for electrons subtracts, is unchecked, as are the density, the permittivity and the bonds.", "properties": {}}, "caveats": ["The barriers rest on the dipoles of the film's faces, which the potential and the assumed amount of hydrogen set, and the standard errors leave that out. The potential feels no long-range field, and nothing keeps a film unpolarised. So a stack's barriers are for the film's middle, between faces whose own can differ by 2 eV. An insulator that is grown on a sheet may meet it quite differently, and its screening of the sheet's gap isn't included.", "A stack has a gap if r²SCAN gives it over 0.3 eV at its one k-point. The others are averaged in, and the mean is unsound if they are the majority.", "By our own rule, a cell is partly crystallised if its cations' strongest Bragg peak is over half a perfect crystal's. Glassy ones have 0.15 to 0.4 of it, and some lie between.", "The hybrid's gaps of these glasses can miss those of real films by about 2 eV either way. Silica's is 9.9 eV against a measured 8.9 (Afanas'ev and Stesmans, 2000).", "The quick quench leaves defects in some films, such as molecules of water, or silicon with under four anions."], "this_stack": {"electron_barrier_ev": 2.737, "hole_barrier_ev": 1.735, "r2scan_gap_at_one_k_point_ev": 1.988}, "mean_of_all_stacks": {"electron_barrier_ev": 2.972, "hole_barrier_ev": 1.5, "percent_with_a_gap": 100.0}, "partly_crystallised": false, "strongest_bragg_peak_of_the_cations": 0.207, "closest_pair_across_without_hydrogen": {"atoms": "Se–O", "angstrom": 2.98}, "hydrogens_on_no_anion": 0, "oxygens_with_two_or_more_hydrogens": 0, "silicons_with_under_four_anions": 0, "quench_ps": 15.3, "structure_from_learned_potential": {"lattice_angstrom": [[11.46, 0.0, 0.0], [-5.73, 9.924, 0.0], [0.0, 0.0, 25.834]], "sites_fractional": [["Mo", 0.1714, 0.6801, 0.0522], ["Se", 0.8374, 0.3473, 0.9875], ["Se", 0.8394, 0.3468, 0.1159], ["Mo", 0.3376, 0.013, 0.0526], ["Se", 0.0048, 0.6799, 0.9883], ["Se", 0.0049, 0.6801, 0.1164], ["Mo", 0.1721, 0.181, 0.0515], ["Se", 0.8392, 0.846, 0.9884], ["Se", 0.8383, 0.8476, 0.1157], ["Mo", 0.3384, 0.5144, 0.0516], ["Se", 0.0052, 0.1799, 0.9868], ["Se", 0.0061, 0.182, 0.1146], ["Mo", 0.5042, 0.8463, 0.0517], ["Se", 0.1723, 0.5148, 0.9873], ["Se", 0.1711, 0.5128, 0.1156], ["Mo", 0.5056, 0.3492, 0.0528], ["Se", 0.1719, 0.0129, 0.9881], ["Se", 0.1712, 0.0144, 0.1162], ["Mo", 0.6714, 0.6801, 0.0521], ["Se", 0.3397, 0.3479, 0.9879], ["Se", 0.3374, 0.3478, 0.1161], ["Mo", 0.8392, 0.014, 0.0514], ["Se", 0.5055, 0.6808, 0.9877], ["Se", 0.5046, 0.6806, 0.1158], ["Mo", 0.6724, 0.1813, 0.0521], ["Se", 0.3376, 0.8471, 0.9881], ["Se", 0.3384, 0.8465, 0.116], ["Mo", 0.8384, 0.5137, 0.0523], ["Se", 0.5043, 0.1821, 0.9898], ["Se", 0.5053, 0.1808, 0.1165], ["Mo", 0.0051, 0.8464, 0.0523], ["Se", 0.6719, 0.5138, 0.9883], ["Se", 0.6724, 0.5149, 0.1166], ["Mo", 0.0054, 0.3475, 0.0509], ["Se", 0.6715, 0.0142, 0.9878], ["Se", 0.6715, 0.0136, 0.1151], ["O", 0.2216, 0.3269, 0.6085], ["O", 0.4291, 0.3074, 0.5785], ["Y", 0.1949, 0.669, 0.7021], ["Y", 0.41, 0.8093, 0.3123], ["O", 0.4155, 0.7394, 0.6766], ["O", 0.5156, 0.0089, 0.3444], ["O", 0.4198, 0.5682, 0.4265], ["O", 0.8051, 0.6456, 0.7593], ["Y", 0.8328, 0.8647, 0.3404], ["O", 0.5101, 0.054, 0.8803], ["O", 0.1459, 0.9266, 0.5388], ["O", 0.0476, 0.7429, 0.6725], ["Y", 0.3485, 0.5204, 0.6636], ["O", 0.0742, 0.6793, 0.5409], ["O", 0.7574, 0.0988, 0.7635], ["Y", 0.0396, 0.7868, 0.7788], ["Si", 0.4185, 0.2576, 0.336], ["O", 0.3787, 0.341, 0.6789], ["Y", 0.3862, 0.0041, 0.807], ["O", 0.735, 0.6794, 0.3913], ["O", 0.3564, 0.3405, 0.8017], ["Si", 0.815, 0.3787, 0.4459], ["Y", 0.1723, 0.3439, 0.3295], ["Y", 0.9007, 0.0129, 0.7062], ["O", 0.5874, 0.0066, 0.4487], ["O", 0.3195, 0.9149, 0.6234], ["Y", 0.2351, 0.9722, 0.6868], ["Y", 0.4816, 0.3127, 0.461], ["O", 0.5974, 0.7671, 0.3206], ["O", 0.3066, 0.8771, 0.2522], ["Y", 0.0149, 0.1695, 0.5741], ["O", 0.5818, 0.9032, 0.5564], ["Y", 0.7167, 0.0873, 0.3739], ["O", 0.7284, 0.8301, 0.7437], ["Y", 0.5347, 0.5732, 0.3552], ["O", 0.1501, 0.8182, 0.448], ["O", 0.5904, 0.104, 0.6975], ["Si", 0.9408, 0.0947, 0.2656], ["Si", 0.3182, 0.266, 0.6248], ["O", 0.7402, 0.6758, 0.6662], ["Y", 0.1548, 0.0693, 0.4327], ["O", 0.3413, 0.1259, 0.747], ["O", 0.0103, 0.0035, 0.2786], ["O", 0.8008, 0.9685, 0.4092], ["O", 0.8525, 0.2988, 0.4013], ["Y", 0.5084, 0.7942, 0.4786], ["O", 0.584, 0.1737, 0.5701], ["O", 0.2487, 0.8462, 0.7498], ["Si", 0.6942, 0.1922, 0.7442], ["O", 0.5425, 0.571, 0.741], ["O", 0.0895, 0.2035, 0.3916], ["O", 0.3573, 0.0957, 0.4694], ["O", 0.2335, 0.5054, 0.7376], ["O", 0.1151, 0.3649, 0.5284], ["O", 0.0197, 0.5716, 0.7553], ["Y", 0.7041, 0.8246, 0.5962], ["O", 0.2249, 0.816, 0.3471], ["Si", 0.1733, 0.8156, 0.5093], ["O", 0.5073, 0.9044, 0.7987], ["Y", 0.0114, 0.3658, 0.7761], ["Y", 0.8578, 0.5391, 0.6963], ["Y", 0.7164, 0.2513, 0.6352], ["Y", 0.0397, 0.3066, 0.4516], ["O", 0.3219, 0.5774, 0.3358], ["O", 0.3528, 0.6411, 0.5239], ["O", 0.9383, 0.9654, 0.6127], ["Y", 0.0228, 0.7051, 0.3825], ["O", 0.7255, 0.9622, 0.6575], ["Y", 0.6971, 0.1312, 0.5165], ["O", 0.0453, 0.2542, 0.2662], ["O", 0.1518, 0.4966, 0.4096], ["Si", 0.3084, 0.5982, 0.3987], ["O", 0.6061, 0.2226, 0.7852], ["O", 0.1763, 0.4613, 0.8412], ["O", 0.3352, 0.8703, 0.5156], ["Y", 0.6372, 0.5022, 0.5998], ["Y", 0.7676, 0.6576, 0.4755], ["O", 0.8792, 0.238, 0.5933], ["Y", 0.3665, 0.5251, 0.7982], ["O", 0.8497, 0.476, 0.6129], ["O", 0.8633, 0.036, 0.21], ["Si", 0.8407, 0.9526, 0.4678], ["O", 0.0526, 0.9557, 0.7326], ["Y", 0.1757, 0.1338, 0.7887], ["O", 0.3035, 0.1121, 0.3613], ["O", 0.6407, 0.388, 0.6756], ["O", 0.7123, 0.8218, 0.4946], ["Y", 0.3723, 0.772, 0.5901], ["O", 0.7838, 0.947, 0.8738], ["O", 0.3603, 0.3502, 0.3123], ["Y", 0.3634, 0.0681, 0.5609], ["Y", 0.5049, 0.3352, 0.7436], ["O", 0.5056, 0.5968, 0.6022], ["O", 0.8923, 0.3606, 0.496], ["Si", 0.7025, 0.6823, 0.7278], ["O", 0.2361, 0.105, 0.6246], ["O", 0.8709, 0.2713, 0.8447], ["O", 0.5226, 0.3613, 0.3791], ["O", 0.7977, 0.691, 0.5622], ["O", 0.0407, 0.1962, 0.7515], ["O", 0.826, 0.3245, 0.7188], ["O", 0.374, 0.7593, 0.4074], ["O", 0.0369, 0.8999, 0.3716], ["O", 0.4885, 0.2135, 0.2906], ["O", 0.8243, 0.0538, 0.31], ["O", 0.5777, 0.4993, 0.5056], ["O", 0.8848, 0.0953, 0.4988], ["Y", 0.5761, 0.9018, 0.7192], ["O", 0.1708, 0.9575, 0.8286], ["Y", 0.3762, 0.9582, 0.4147], ["O", 0.2693, 0.278, 0.4747], ["Y", 0.9909, 0.8, 0.5975], ["O", 0.8631, 0.5365, 0.4356], ["Y", 0.1633, 0.9401, 0.3003], ["Y", 0.3428, 0.4514, 0.5298], ["O", 0.9548, 0.7258, 0.2998], ["O", 0.1902, 0.5681, 0.6261], ["O", 0.9585, 0.9174, 0.471], ["O", 0.6591, 0.2834, 0.4621], ["Y", 0.6898, 0.0471, 0.8467], ["Y", 0.0176, 0.4722, 0.5685], ["H", 0.5049, 0.1418, 0.3026], ["H", 0.3288, 0.8949, 0.2159], ["H", 0.7951, 0.0575, 0.2009], ["H", 0.9268, 0.6651, 0.2708], ["H", 0.152, 0.442, 0.8771], ["H", 0.5098, 0.1094, 0.9082], ["H", 0.8804, 0.328, 0.8738], ["H", 0.8139, 0.9027, 0.8981]]}, "structure_after_r2scan": {"lattice_angstrom": [[11.46, 0.0, 0.0], [-5.73, 9.924, 0.0], [0.0, 0.0, 25.834]], "sites_fractional": [["Mo", 0.2093, 0.7364, 0.0443], ["Se", 0.8775, 0.4046, 0.9791], ["Se", 0.8768, 0.4035, 0.1077], ["Mo", 0.3769, 0.0706, 0.0436], ["Se", 0.0439, 0.7373, 0.9794], ["Se", 0.0427, 0.7368, 0.1085], ["Mo", 0.2106, 0.2376, 0.0435], ["Se", 0.8791, 0.9039, 0.9791], ["Se", 0.8774, 0.9042, 0.1079], ["Mo", 0.377, 0.571, 0.0438], ["Se", 0.0445, 0.2373, 0.9788], ["Se", 0.0435, 0.2365, 0.1078], ["Mo", 0.5424, 0.903, 0.043], ["Se", 0.2105, 0.5712, 0.9795], ["Se", 0.2098, 0.5694, 0.1083], ["Mo", 0.5437, 0.4053, 0.0438], ["Se", 0.2105, 0.0706, 0.9792], ["Se", 0.2107, 0.0711, 0.1081], ["Mo", 0.7111, 0.7385, 0.0432], ["Se", 0.3771, 0.4049, 0.9792], ["Se", 0.3767, 0.4042, 0.1081], ["Mo", 0.8779, 0.0702, 0.0431], ["Se", 0.5432, 0.7366, 0.9788], ["Se", 0.5443, 0.7381, 0.1077], ["Mo", 0.7101, 0.238, 0.0432], ["Se", 0.3739, 0.9018, 0.9796], ["Se", 0.3772, 0.904, 0.108], ["Mo", 0.8769, 0.5708, 0.0436], ["Se", 0.543, 0.2391, 0.9799], ["Se", 0.5439, 0.238, 0.1079], ["Mo", 0.0441, 0.904, 0.0439], ["Se", 0.7106, 0.5714, 0.9791], ["Se", 0.7107, 0.5719, 0.1079], ["Mo", 0.0437, 0.4034, 0.0435], ["Se", 0.7104, 0.0706, 0.9793], ["Se", 0.7099, 0.0705, 0.1067], ["O", 0.2088, 0.3086, 0.6126], ["O", 0.4163, 0.2898, 0.5827], ["Y", 0.1831, 0.6497, 0.705], ["Y", 0.3862, 0.7945, 0.3145], ["O", 0.4036, 0.7216, 0.6795], ["O", 0.4998, 0.991, 0.3473], ["O", 0.4296, 0.5671, 0.4268], ["O", 0.7931, 0.6264, 0.7635], ["Y", 0.8287, 0.8617, 0.3407], ["O", 0.5075, 0.0581, 0.8821], ["O", 0.133, 0.9095, 0.5413], ["O", 0.035, 0.7242, 0.6767], ["Y", 0.3373, 0.5029, 0.6672], ["O", 0.0609, 0.6615, 0.5433], ["O", 0.7431, 0.0806, 0.7674], ["Y", 0.0279, 0.7653, 0.7814], ["Si", 0.4125, 0.245, 0.3392], ["O", 0.3646, 0.3216, 0.6832], ["Y", 0.3717, 0.9864, 0.8102], ["O", 0.7449, 0.6702, 0.3919], ["O", 0.3424, 0.3187, 0.8048], ["Si", 0.8058, 0.3623, 0.4488], ["Y", 0.1664, 0.3325, 0.3358], ["Y", 0.8899, 0.9887, 0.7066], ["O", 0.5737, 0.9887, 0.4513], ["O", 0.3026, 0.8937, 0.6253], ["Y", 0.2237, 0.9528, 0.6899], ["Y", 0.4723, 0.2968, 0.4616], ["O", 0.6014, 0.7585, 0.3238], ["O", 0.296, 0.8734, 0.2541], ["Y", 0.001, 0.1512, 0.5781], ["O", 0.5684, 0.8835, 0.5589], ["Y", 0.7031, 0.0707, 0.3758], ["O", 0.7185, 0.8128, 0.7488], ["Y", 0.5405, 0.5666, 0.3557], ["O", 0.1346, 0.8032, 0.45], ["O", 0.5759, 0.0837, 0.7011], ["Si", 0.9369, 0.097, 0.2674], ["Si", 0.3049, 0.2472, 0.6288], ["O", 0.7271, 0.6571, 0.6708], ["Y", 0.144, 0.0536, 0.4366], ["O", 0.33, 0.1065, 0.7502], ["O", 0.0068, 0.0052, 0.2789], ["O", 0.7892, 0.9547, 0.4116], ["O", 0.8436, 0.2808, 0.4049], ["Y", 0.495, 0.7765, 0.481], ["O", 0.5713, 0.1542, 0.5731], ["O", 0.2376, 0.8273, 0.7529], ["Si", 0.6808, 0.1739, 0.7473], ["O", 0.5303, 0.5533, 0.746], ["O", 0.0759, 0.1816, 0.3951], ["O", 0.3482, 0.081, 0.4741], ["O", 0.2223, 0.4875, 0.7413], ["O", 0.1018, 0.343, 0.5324], ["O", 0.0077, 0.5514, 0.7581], ["Y", 0.6895, 0.8039, 0.5986], ["O", 0.2075, 0.8016, 0.3487], ["Si", 0.1588, 0.7979, 0.5113], ["O", 0.4936, 0.8875, 0.8033], ["Y", 0.998, 0.3434, 0.7772], ["Y", 0.8451, 0.5204, 0.6994], ["Y", 0.7029, 0.232, 0.6381], ["Y", 0.0277, 0.2857, 0.4549], ["O", 0.3218, 0.569, 0.3366], ["O", 0.3402, 0.6207, 0.5264], ["O", 0.9259, 0.9458, 0.6169], ["Y", 0.9989, 0.6985, 0.3841], ["O", 0.71, 0.9391, 0.6611], ["Y", 0.685, 0.1139, 0.5187], ["O", 0.0394, 0.2565, 0.2716], ["O", 0.1574, 0.4669, 0.4109], ["Si", 0.3091, 0.5842, 0.3997], ["O", 0.5954, 0.2088, 0.7879], ["O", 0.1571, 0.4263, 0.8434], ["O", 0.3207, 0.8505, 0.5172], ["Y", 0.6252, 0.4828, 0.6024], ["Y", 0.7569, 0.6403, 0.4787], ["O", 0.8657, 0.2196, 0.5966], ["Y", 0.3521, 0.5025, 0.8029], ["O", 0.8378, 0.4576, 0.6162], ["O", 0.8674, 0.0538, 0.2093], ["Si", 0.8276, 0.9337, 0.4698], ["O", 0.0416, 0.9352, 0.7358], ["Y", 0.1627, 0.1141, 0.7907], ["O", 0.2998, 0.103, 0.3674], ["O", 0.6274, 0.3686, 0.6783], ["O", 0.6983, 0.8019, 0.4959], ["Y", 0.3583, 0.753, 0.5924], ["O", 0.7436, 0.905, 0.881], ["O", 0.354, 0.338, 0.3169], ["Y", 0.3511, 0.0515, 0.5632], ["Y", 0.4932, 0.3176, 0.7467], ["O", 0.4947, 0.5786, 0.6056], ["O", 0.8827, 0.3446, 0.4993], ["Si", 0.6904, 0.6639, 0.7324], ["O", 0.2232, 0.086, 0.6282], ["O", 0.8603, 0.2496, 0.8474], ["O", 0.5251, 0.349, 0.3799], ["O", 0.7859, 0.6742, 0.5655], ["O", 0.0266, 0.1735, 0.7521], ["O", 0.8132, 0.3048, 0.7214], ["O", 0.3565, 0.7409, 0.4101], ["O", 0.0319, 0.8985, 0.3729], ["O", 0.4682, 0.1916, 0.2913], ["O", 0.816, 0.0481, 0.3106], ["O", 0.5681, 0.4791, 0.5088], ["O", 0.8719, 0.0745, 0.5026], ["Y", 0.5642, 0.8821, 0.7231], ["O", 0.158, 0.9385, 0.8315], ["Y", 0.3628, 0.9413, 0.4187], ["O", 0.2613, 0.2651, 0.4767], ["Y", 0.9802, 0.7817, 0.6004], ["O", 0.8536, 0.5198, 0.4382], ["Y", 0.1572, 0.937, 0.3028], ["Y", 0.33, 0.431, 0.5341], ["O", 0.9469, 0.7295, 0.2997], ["O", 0.1793, 0.5499, 0.6291], ["O", 0.9448, 0.8972, 0.4727], ["O", 0.6493, 0.2662, 0.4646], ["Y", 0.675, 0.0286, 0.8491], ["Y", 0.0059, 0.4539, 0.5714], ["H", 0.4853, 0.1201, 0.3032], ["H", 0.3307, 0.9069, 0.22], ["H", 0.8069, 0.0864, 0.2014], ["H", 0.9207, 0.6705, 0.2703], ["H", 0.1258, 0.3899, 0.8773], ["H", 0.5353, 0.1489, 0.8927], ["H", 0.8793, 0.306, 0.8775], ["H", 0.7724, 0.8442, 0.8693]]}, "definitions": "The barrier for holes is the channel's valence edge less the insulator's, and that for electrons is the insulator's conduction edge less the channel's. By our own rule, the glass's valence edge passes over one filled level for every 20 anions, which in oxides usually puts it 0.2 to 0.7 eV under the highest, and with nitrogen can put it further. Its conduction edge passes over up to as many empty levels that are spread over fewer than ten atoms.", "run_times": ["r²SCAN and HSE06 on the channel in our DFT code, 2 runs (3 to 12 atoms): 10 to 58 s each on 16 vCPUs (AMD EPYC).", "melt, quench and vibrations of the glass with PET-MAD, 6 runs (104 atoms): 2,905 to 3,006 s each on 4 vCPUs (AMD EPYC).", "r²SCAN relaxation of the glass in our DFT code, 6 runs (104 atoms): 149 to 583 s each on 16 vCPUs (AMD EPYC, Intel Xeon).", "levels of the glass in our DFT code, once with HSE06 and twice with dielectric-dependent PBE0, 6 runs (104 atoms): 224 to 432 s each on 16 vCPUs (AMD EPYC, Intel Xeon).", "melt and quench of the film with PET-MAD, 16 runs (129 atoms): 1,687 to 2,812 s each on 4 vCPUs (AMD EPYC).", "relaxation of the sheet on the film with PET-MAD and D3, 16 runs (165 atoms): 258 to 658 s each on 4 vCPUs (AMD EPYC, Intel Xeon).", "r²SCAN+rVV10 relaxation of the stack in our DFT code, 16 runs (165 atoms): 58 to 245 s each on 16 vCPUs (AMD EPYC, Intel Xeon)."]}